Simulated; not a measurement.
{"formula": "Sr2CuO3", "space_group": "Immm", "property": "lattice thermal conductivity", "of": {"temperature_K": 600}, "method": {"name": "the phonons' Boltzmann equation with three-phonon, four-phonon and isotope scattering but none by spins, and wave-like tunnelling between branches, on forces from r²SCAN", "program": "The DFT code, phono3py 4.13 and FourPhonon 1.3, with our own scripts for the force constants"}, "notes": ["The conductivity is a mean over directions, for the perfect lattice as it is at 0 K, whether or not that survives to this temperature.", "The force constants were fitted to the forces in 76 randomly displaced supercells, with Born charges found by perturbation theory with PBEsol+U, on the crystal as relaxed in that.", "The strongest bonds set the cubic forces' share, which says little of a loosely held atom.", "The carriers' medians are weighted by the heat that each mode carries, and that of the free path needn't be the product of the other two. These medians follow whichever modes still carry the heat, so more scattering can raise them.", "Branches are counted from the lowest at each wavevector.", "The phonons' mesh has 1,950 wavevectors, and a listed mode's share of the heat is that of all its equivalent wavevectors together. The modes nearest Γ also stand for the longer waves that the mesh misses, so their shares, and those of the lowest frequencies, depend on the mesh.", "Tunnelling between branches is in the conductivity, and is left out of the shares of the heat and of the medians. Tunnelling isn't calculated again for any figure in grains, with one isotope or without four-phonon scattering.", "The grains' walls are taken to scatter every phonon.", "The heat capacity and the diffusivity too are the vibrations' alone.", "Wavevectors q are in the reciprocal axes of the conventional cell.", "The remaining notes are on the crystal's structure and ground state.", "r²SCAN can choose the wrong magnetic order, or give one to a crystal that really has none."], "caution": "Some of these results are doubtful; see the notes after them.", "values": {"conductivity_W_per_m_K": 4.3, "conductivity_by_axis_W_per_m_K": {"a": 3.6, "b": 4.9, "c": 4.3}, "isotopically_pure_conductivity_W_per_m_K": 4.3, "conductivity_in_100_nm_grains_W_per_m_K": 3.3, "lattice_thermal_diffusivity_mm2_per_s": 1.6, "isochoric_heat_capacity_MJ_per_m3_K": 2.75, "heat_carriers": {"median_free_path_nm": 15, "median_speed_km_per_s": 3.2, "median_lifetime_ps": 4.2, "percent_of_heat_capacity_that_carries_half_the_heat": 1.1}, "frequency_below_which_heat_is_carried_cm-1": {"50%": 76, "90%": 230}, "percent_of_heat_by_frequency_cm-1": {"0 to 50": 31, "50 to 100": 33, "100 to 150": 18, "150 to 200": 6, "200 to 250": 4, "250 to 300": 3, "300 to 350": 2, "over 350": 4}, "percent_of_heat_by_branch": {"1": 17, "2": 35, "3": 22, "4": 4, "5": 5, "6": 2, "7 to 18": 15}, "modes_that_carry_the_most_heat": [{"branch": 2, "at": "q = (0, 0, 1/5)", "equivalent_wavevectors": 2, "frequency_cm-1": 20, "speed_km_per_s": 3.7, "lifetime_ps": 220, "percent_of_heat": 5.8}, {"branch": 2, "at": "q = (0, 1/13, 0)", "equivalent_wavevectors": 2, "frequency_cm-1": 24, "speed_km_per_s": 3.8, "lifetime_ps": 110, "percent_of_heat": 3.9}, {"branch": 3, "at": "q = (0, 1/13, 1/5)", "equivalent_wavevectors": 4, "frequency_cm-1": 54, "speed_km_per_s": 6.3, "lifetime_ps": 14, "percent_of_heat": 2.2}, {"branch": 3, "at": "q = (1/15, 0, 0)", "equivalent_wavevectors": 2, "frequency_cm-1": 34, "speed_km_per_s": 5.3, "lifetime_ps": 28, "percent_of_heat": 2.0}, {"branch": 3, "at": "q = (1/15, 1/13, 1/5)", "equivalent_wavevectors": 8, "frequency_cm-1": 61, "speed_km_per_s": 5.7, "lifetime_ps": 7.2, "percent_of_heat": 1.7}, {"branch": 3, "at": "q = (1/15, 0, 1/5)", "equivalent_wavevectors": 4, "frequency_cm-1": 45, "speed_km_per_s": 5.4, "lifetime_ps": 13, "percent_of_heat": 1.4}, {"branch": 2, "at": "q = (1/15, 1/13, 0)", "equivalent_wavevectors": 4, "frequency_cm-1": 32, "speed_km_per_s": 3.4, "lifetime_ps": 30, "percent_of_heat": 1.4}, {"branch": 3, "at": "q = (0, 1/13, 0)", "equivalent_wavevectors": 2, "frequency_cm-1": 40, "speed_km_per_s": 6.1, "lifetime_ps": 15, "percent_of_heat": 1.4}], "heat_capacity_weighted_anharmonic_linewidth_percent_of_frequency": 5.2, "cubic_forces_at_classical_thermal_displacements_percent_of_harmonic": 24, "four_phonon_percent_of_heat_carrying_phonons_scattering": 9, "tunnelling_percent_of_conductivity": 8}, "structure": {"cell": {"a": 3.51, "b": 3.915, "c": 12.639}, "sites": [["Sr", "4i", 0, 0, 0.3528], ["Cu", "2a", 0, 0, 0], ["O", "2d", 0.5, 0, 0.5], ["O", "4i", 0, 0, 0.1544]], "relaxed_in": "r²SCAN", "starting_structure": "a measured one from the Crystallography Open Database"}, "ground_state": {"method": "r²SCAN", "program": "dft", "energy_above_hull_meV_per_atom": 0, "magnetic_order": "antiferromagnetic"}, "notes_on_the_results": {"notes": ["The forces are those of its antiferromagnetic order at 0 K. Its spins then have less symmetry than the crystal, so the fit averages the force constants over their domains, and misses the harmonic forces by 1.2%. Heat that the spins carry is left out, and so is their scattering of phonons. In our test at 300 K, MnF₂, MnO and MnTe, and NiO and Fe₂O₃ with a U, came out at 0.7 to 1.4 times their measured conductivities, but Cr₂O₃ at 3.4 times.", "The conductivity would be 10% higher without four-phonon scattering, and 1% lower in the relaxation-time approximation.", "Our own correction for the longest sound waves, which phono3py's mesh samples poorly, gives 10% of the conductivity.", "At 600 K its phonons are strongly damped. Heat then also shifts their frequencies, which is left out, and can change the value by a third or more.", "A separate calculation of its harmonic spectrum, by frozen waves, found no imaginary mode at its own wavevectors.", "The remaining notes are on the crystal's structure and ground state.", "Without a U, the gap in r²SCAN of a compound with moments on an open d shell can be several times too narrow."], "on_the_method": {"known_error": "In our test of r²SCAN near 300 K on 7 crystals with such strongly damped phonons, it was typically a factor of 1.4 from the measured value, and mostly too low. None of those was a metal or a magnet, or held hydrogen."}}, "run_times": {"this_property": ["Drawing of randomly displaced supercells: 1 s on 4 vCPUs (AMD EPYC).", "r²SCAN single point, 80 runs (spin-polarised): from 25 s (36 atoms, 16 k-points) to 5.2 min (60 atoms, 16 k-points) on 16 vCPUs, summing to 1.9 h.", "PBEsol+U single point, 5 runs (12 atoms, spin-polarised): from 5 s (32 k-points, light settings) to 19 s (240 k-points) on 4 vCPUs (AMD EPYC), summing to 51 s.", "PBEsol+U search for the lowest filling of the orbitals, 2 runs (12 atoms, 20 k-points, spin-polarised, light settings): 3 to 8 s each on 4 vCPUs.", "PBEsol+U relaxation (12 atoms, 60 k-points, spin-polarised, 8 steps): 26 s on 16 vCPUs (AMD EPYC).", "PBEsol+U single point with band energies, 3 runs (12 atoms, 240 k-points, spin-polarised): from 11 s (bands at 30 k-points) to 18 s (bands at 42 k-points) on 16 vCPUs, summing to 45 s.", "PBEsol+U DFPT permittivity and Born charges with their ground state (12 atoms, 135 k-points, 240-point k-mesh for the field's response in a reduced basis, spin-polarised): 6.5 min on 16 vCPUs (AMD EPYC).", "phono3py and FourPhonon, phonon Boltzmann transport with three-phonon scattering and randomly sampled four-phonon processes, after a fit of force constants to given forces (6 atoms, 1,950 three-phonon q-points): 3.6 min on 16 vCPUs (AMD EPYC).", "Together these used 34 vCPU-hours."]}}